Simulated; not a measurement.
{"formula": "SI2O6", "space_group": "C2/c", "property": "point defect", "of": {"defect": "Cl on O's site", "site": ["O", "8f", 0.2159, 0.4902, 0.1417]}, "method": {"name": "r²SCAN+rVV10 supercell at one k-point, searched from several starting structures in PBEsol, corrected for its size, and set against HSE06's band edges", "program": "VASP 6.6.1, with our DFT code for the band edges and the permittivity, and pydefect 0.10.1 for the correction"}, "notes": ["Charges from +1 to −3 were calculated, in a supercell of 54 atoms whose images lie 9.8 Å apart. There, at one mean-value k-point, away from Γ, VASP relaxed 21 defect structures with PBEsol, and then, with r²SCAN+rVV10, the best at each charge that the defect held. A relaxation stops, often at its first step in the second functional, once it is predicted to gain under 4 meV more in the first or 8 meV in the second, and that gain is counted. One that runs out of steps may have up to 50 meV left. The size correction (after Kumagai and Oba) uses a static permittivity of 4 to 47 by axis. Of three sites it is on the one that is lowest at a charge of +1, by 0.60 and 0.88 eV in PBEsol. Its other charges were started only there, and on another site its levels may differ.", "Only the nearest neighbours are listed, so longer bonds may be left out.", "The remaining notes are on the crystal's structure and ground state.", "The gap in r²SCAN+rVV10 is typically 20 to 30% too narrow, by our tests."], "caution": "Some of these results are doubtful; see the notes after them.", "structure": {"cell": {"a": 15.198, "b": 4.681, "c": 9.826, "beta": 125.14}, "sites": [["S", "4e", 0, 0.1852, 0.25], ["I", "8f", 0.1635, 0.2898, 0.7531], ["O", "8f", 0.0215, 0.3615, 0.1471], ["O", "8f", 0.0947, 0.0025, 0.3686], ["O", "8f", 0.2159, 0.4902, 0.1417]], "relaxed_in": "r²SCAN+rVV10", "starting_structure": "a calculated one from the Materials Project"}, "values": {"stable_charges": null, "transition_levels": null, "formation_energy_with_fermi_level_at_valence_band_top_eV": null, "formation_energy_with_fermi_level_in_mid_gap_eV": null}, "ground_state": {"method": "r²SCAN+rVV10", "program": "our DFT code", "energy_above_hull_meV_per_atom": 0, "magnetic_order": "none"}, "notes_on_the_results": {"notes": ["The band edges are HSE06's, by our DFT code, 3.1 eV apart. Aligned by the mean electrostatic potential, HSE06's valence-band top lies 0.58 eV below r²SCAN+rVV10's, and its conduction-band bottom 0.30 eV above r²SCAN+rVV10's, whose gap is 2.21 eV with the supercell's settings. These values leave out spin–orbit coupling, which narrows the ground state's gap by 0.10 eV. Unless it is said below, a deep level stays put while those edges move, so its depth changes by that edge's shift.", "The defect's levels aren't settled, since at a charge of −2 and −3 the whole cell rearranged. Started from the same rearrangement, the perfect supercell gains nothing that matters in PBEsol, so the rearrangement is the defect's own, and reaches too far for this cell.", "The study goes on without counting those runs of the defect, so none of the numbers below is settled. That leaves no calculated state at a charge of −2 and −3, though one there may be stable. It may lie far lower, so any formation energy below may be far too high, and any charge beyond those that were calculated is a guess. As the Fermi level rises through the gap, the defect's charge goes from +1 to −1. (+1/−1) lies 1.80 eV above the valence-band top and 1.28 eV below the conduction-band bottom. It takes more than one electron at once (negative U), and there the charge 0 lies 0.18 eV higher. A missing state could only deepen the donor level.", "At a charge of +1, it has 2 I at 2.45 to 2.49 Å and 2 O at 2.96 Å, where O had 2 I at 1.98 Å and 1 O at 3.13 Å, and lies 0.5 Å off the site. At a charge of −1, it has 1 I at 2.52 Å and 3 O at 2.82 to 2.98 Å, where O had 2 I at 1.98 Å and 1 O at 2.94 Å (of which 1 I is now 3.29 Å away), and lies 1.8 Å off the site, and 2 O atoms have moved 0.7 to 0.8 Å away from the defect's site.", "Formation energy, not settled: 2.05 eV with the Fermi level in mid-gap (0.51 eV at the valence-band top and 1.02 eV at the conduction-band bottom), with chemical potentials, counted from the elements at 0 K, of −1.20 eV for Cl and −0.38 eV for O, in equilibrium with Cl₂ gas at 1000 K and 1 bar, solid S₂I₂O₁₁ from the Materials Project and solid S₄I₂O₁₅ from the Materials Project. By these energies the crystal can't form from I₂ and O₂ at 1000 K and 1 bar (−1.06 eV for I and −1.10 eV for O), so the growth that needs the least of those gases is taken, whether or not it is the best.", "At a charge of −1 the defect can capture a hole from the valence-band top, which frees 1.62 eV. Its luminescence isn't settled, since its levels aren't, so these numbers are only for information. The atoms then move, by 14.6 amu^½ Å in mass-weighted distance, and give 0.92 eV to phonons, so the emission peaks at 0.69 eV. Of that relaxation, 0.34 eV is the correction for the cell's size, mostly for the ions' polarisation beyond it. The motion and its forces are only those within the cell. By the forces that set off that motion, the phonons' mean energy is 24 meV, and so the Huang–Rhys factor is 38. That makes the band 0.35 eV wide at half its height in the cold, and 0.53 eV at 300 K. The two states' parabolas cross 0.13 eV up, which is the classical barrier to capture without light. Any error in HSE06's gap passes into these energies. This capture is at the level (0/−1), 1.62 eV above the valence-band top and 1.47 eV below the conduction-band bottom. That isn't among the levels above, since the state at a charge of 0 misses being stable by 0.18 eV where it comes nearest. In that state, with one unpaired electron and 54% of the atoms' spin on one I, it has 2 I at 2.44 to 2.79 Å and 2 O at 2.82 to 2.88 Å, where O had 2 I at 1.98 Å and 1 O at 2.94 Å, and lies 1.0 Å off the site.", "At a charge of −2 and −3 at least one starting structure didn't settle, or rearranged the whole cell, and is left out.", "These further numbers aren't settled. States at a charge of −2 and −3 aren't counted, since the whole cell rearranged. If they are counted, then by r²SCAN+rVV10's own states, at +1, 0, −1, −2 and −3, (−1/−3) lies 0.86 eV below the conduction-band bottom, and the uncounted state at a charge of −2 misses being stable by 0.32 eV."], "on_the_method": {"known_error": "Twenty donors' levels were 0.15 eV from measured ones on average, but the seven deeper than 0.1 eV were 0.4 off and the worst 1.4; formation energies were 0.5 eV off for Schottky and Frenkel pairs, nearly all in halides, and a like calculation of neutral oxygen vacancies was 0.8 eV off."}}, "run_times": {"this_property": ["Our DFT code, r²SCAN single point (18 atoms, 40 k-points): 10 s on 4 vCPUs (AMD EPYC).", "Our DFT code, r²SCAN single point (18 atoms, 135 k-points): 12 s on 16 vCPUs (AMD EPYC).", "Our DFT code, r²SCAN single point with band energies (18 atoms, 40 k-points, bands at 86 k-points): 11 s on 16 vCPUs (AMD EPYC).", "Our DFT code, r²SCAN single point with band energies, 2 runs (18 atoms, 40 k-points): 13 s (bands at 18 k-points) and 17 s (bands at 26 k-points) on 4 vCPUs (AMD EPYC).", "Our DFT code, HSE06 single point with band energies (18 atoms, 45 k-points, bands at 5 k-points): 2.6 min on 16 vCPUs (AMD EPYC).", "Our DFT code, r²SCAN single point with band energies (18 atoms, 81 k-points, bands at 4 k-points): 16 s on 4 vCPUs (AMD EPYC).", "Our DFT code, r²SCAN DFPT Γ-point phonons, permittivity and Born charges with their ground state (18 atoms, 60 k-points, further k-points of its own for the field's response): 72 s on 16 vCPUs (AMD EPYC).", "Our DFT code, r²SCAN DFPT Γ-point phonons with their ground state (18 atoms, 225 k-points): 93 s on 16 vCPUs (AMD EPYC).", "pydefect, finite-size charge corrections, 23 runs: 2 to 4 s each on 4 vCPUs, summing to 57 s.", "Its runs, timed or not, include those on the perfect crystal, and any on an element, but not those behind its hull of competing phases."]}}